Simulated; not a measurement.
{"property": "binding of a point defect to a dislocation", "host": "GaP", "host_structure": "zinc-blende", "dislocation": "perfect 60° dislocation", "burgers_vector": "1/2⟨110⟩, 3.86 Å long", "line": "⟨110⟩", "glide_plane": "{111}", "core": "Ga core", "form": "glide set, with a 5/7 ring and a single period (rings as seen along the line)", "defect": "As in place of Ga", "series": ["Substitutes for Ga, and its vacancy, at the perfect 60° dislocation (Ga core) in GaP, by defect", "As in place of Ga at the dislocations of GaP, by dislocation"], "definition": "The defect's energy in the perfect crystal less that at its best place found at the core, each over the same cell without it, so that a positive value means attraction. The defect is defined by the atoms added and removed, and may take any shape. The main value has the Fermi level at the middle of each method's own gap, and on each side the charge that HSE06 makes stable there, among those found. The cores' own bands keep their filling.", "cell": "A periodic cell of 576 atoms, 15.4 Å long along the line, has two straight dislocations of opposite sign. Each lies 19 Å from the nearest other, and the cell was strained to cancel its mean stress, except along the line. They were begun undissociated, and the cell is too small for widely split partials. The two cores are chemically unlike, and can carry opposite charges, which shifts each one's electrostatic potential. One dislocation takes the defect.", "method": "Plane-wave PAW DFT in our DFT code, at 0 K, with no vibrations or spin–orbit coupling. Every run has a cutoff of 330 eV (the middle of its fade, and below the program's default for many elements) and Gaussian smearing of 0.01 eV. r²SCAN relaxed the structures, at its own lattice. The values in HSE06 and a dielectric-dependent r²SCAN hybrid (10.7% exact exchange, which is 1/ε∞ in r²SCAN) are single points on those. Each supercell's energy follows our DFT code's search for lower electronic states, magnetic ones included. The reference is a perfect supercell of 576 atoms with the same length along the line. Forces are under 0.02 eV/Å, at the k-point (¼, ¼, ¼). Charged cells have Kumagai and Oba's correction, with r²SCAN's static permittivity (a mean of 11.4), and the two cells are aligned by the potential at the atoms farthest from the cores. A charge counts only where our own test finds its carriers bound to the defect, and not spread through the cell or along a core. A carrier that only a hybrid's own relaxation would trap is missed.", "search": "At the core the learned potential PET-MAD made 56 relaxations, from unlike sites and from random leaps. At each charge of the main search another learned potential relaxed 36 starts. DFT relaxed 26 structures: the lowest of those and some sites picked for their strain or bonding, and at other charges its own lowest and some with a bond opened. The perfect crystal was searched likewise, with 13 in DFT.", "known_errors": "This kind of calculation missed its small check against measurements. In Si, r²SCAN binds neutral O 44% and neutral B 90% more strongly than measured, and neutral Au 53% more weakly, though measurements average over sites. A weaker check of sites, mostly against images of nitride alloys, passed with 9 of 10: in eight cases in GaN, AlN and diamond (four from one experiment) r²SCAN puts the solute on the observed side of the core, as its size alone would, and in GaN it picks the dislocation that gathers more Al, but not the one that gathers more Mg. Binding energies in other hosts, and the charge levels, are unchecked. In 15 repeats, a cell with 1.8 times the atoms changed r²SCAN's binding by 0.025 eV (3%) on average, and by up to 0.08 eV (20%) for a charged dopant in GaAs. In 5, a longer line changed it by 0.016 eV (1%) on average. In 29 random cases, two searches from different seeds, one twice as wide and neither with exchanges of atoms, gave main values within 0.05 eV in 25. For a vacancy and an interstitial in SiC they differed by 0.6 and 0.7 eV (19 and 66%). In 6 cases the energy at some charge differed by over 0.1 eV, so the other charges and the levels are less sure. On 67 bindings in 14 semiconductors, r²SCAN in VASP differed by 0.024 eV (2%) on average, and at most by 0.18 eV (43%), for Cu in InP. That leaves out five in which VASP ended in another spin state, and those in which it gave no value. In 58 tests of r²SCAN, PBEsol and RPBE on small cells, these settings gave forces within 0.5% of those at 600 eV with the default cores.", "charge": {"at_the_core": 0, "in_the_perfect_crystal": 1}, "binding_energy_eV": {"r²SCAN": 2.93, "HSE06": 2.95, "dielectric-dependent r²SCAN hybrid": 3.01}, "agreement": "All find attraction. They span 0.08 eV, or 3% of their mean size.", "by_charge": {"+2": {"r²SCAN at the core": "3 P + 1 Ga at 2.33–2.52 Å, 0.0 μB, but not stable while the clean core is neutral, so the core itself may hold these carriers", "r²SCAN in the perfect crystal": "4 P at 2.36 Å, 0.0 μB"}, "+1": {"r²SCAN at the core": "3 P + 1 Ga at 2.34–2.68 Å, 1.0 μB, and metastable, as freeing carriers to a band gains 0.97 eV", "r²SCAN in the perfect crystal": "4 P at 2.44–2.45 Å, 1.0 μB"}, "0": {"r²SCAN at the core": "2 P + 1 Ga at 2.29–2.58 Å, 0.0 μB", "r²SCAN in the perfect crystal": "4 P at 2.50–2.52 Å, 0.0 μB", "binding_eV": {"r²SCAN": 2.87, "HSE06": 3.02}}, "−1": {"r²SCAN at the core": "2 P + 1 Ga at 2.29–2.58 Å, 1.0 μB, but not stable while the clean core is neutral, so the core itself may hold these carriers", "r²SCAN in the perfect crystal": "4 P at 2.47–2.78 Å, 1.0 μB"}, "−2": {"r²SCAN at the core": "1 P + 2 Ga at 2.33–2.49 Å, 0.0 μB, but not stable while the clean core is neutral, so the core itself may hold these carriers", "r²SCAN in the perfect crystal": "4 P at 2.45–3.04 Å, 0.0 μB, and metastable, as freeing carriers to a band gains 0.09 eV"}}, "charge_levels": {"about": "Transitions between the charges that count, in eV above the perfect crystal's valence edge, so with no shallow, hydrogen-like ones. HSE06 has only the charges that r²SCAN makes stable in or near its gap, at the core or in the crystal. The core's are given only within the window in which the clean core stays neutral, as judged by the clean array's bands and by opening or forming a bond to trap two carriers, with like trials of one. Here it's narrowed by a deeper trap, which separate runs found by relaxing a guest's charged form without the guest.", "r²SCAN": {"crystal's_gap": 1.85, "in_the_perfect_crystal": {"+2/+1": 0.43, "+1/0": 0.87}, "window": [0.22, 1.11], "at_the_core": "none found", "binding_eV_with_the_Fermi_level_at_the_window's_ends": [2.02, 2.87]}, "HSE06": {"crystal's_gap": 2.23, "in_the_perfect_crystal": {"+2/+1": 0.8, "+1/0": 1.19, "0/−1": 2.19}, "window": [0.28, 1.47], "at_the_core": "none found", "binding_eV_with_the_Fermi_level_at_the_window's_ends": [1.59, 3.02]}}, "by_place": {"about": "r²SCAN's binding at each unlike place that it relaxed, with the charge 0 there and in the perfect crystal.", "columns": ["x from the core's middle (Å)", "y", "the clean site's volume (% over the crystal's)", "nearest atoms", "binding (eV)"], "rows": [[-0.1, 1.0, 18.7, "2 P + 1 Ga at 2.29–2.58 Å", 2.87], [-0.2, 1.1, 18.7, "2 P + 2 Ga at 2.31–2.78 Å", 2.55], [1.9, 0.9, 0.0, "3 P + 1 Ga at 2.35–2.79 Å", 1.48], [-1.6, 3.9, -6.7, "3 P at 2.32–2.34 Å", 1.2], [0.1, -0.1, 18.7, "1 P + 2 Ga at 2.33–2.40 Å", 1.06], [-9.1, -8.9, 0.2, "4 P at 2.45–2.56 Å", 0.07, "between the dislocations"]]}, "structures_in_r²SCAN": {"about": "Of the main states. Atoms are given in Å from the guest, with z along the line, and at the core y normal to {111}. The crystal's nearest neighbours are 2.36 Å apart. A Löwdin charge depends on its basis, and suits only a comparison of the two places.", "clean_core": {"period_ang": 3.86, "in_7.71_ang_of_line": {"rings_of_3_4_5_or_7_atoms": {"5": 2, "7": 6}, "atoms_without_their_four_usual_neighbours": {"Ga bonded to 1 Ga and 2 P": 2, "Ga bonded to 1 Ga and 3 P": 2}}, "shortest_and_longest_bonds_ang": {"Ga–P": [2.28, 2.56], "Ga–Ga": [2.41, 2.41]}, "least_and_greatest_bond_angle_deg": [93, 143]}, "at_the_core": {"ang_from_the_core's_middle": 1.0, "side": "the extra half-plane's (compressed)", "clean_site's_Voronoi_volume_percent_over_the_crystal's": 18.7, "clean_site's_neighbours": {"Ga": 1, "P": 2}, "electron's_potential_energy_at_the_clean_site_over_the_far_atoms'_eV": -0.22, "nearest_atoms": "2 P + 1 Ga at 2.29–2.58 Å", "ang_off_its_site": 0.79, "host_atoms_that_moved_over_0.3_bonds": 0, "Lowdin_charge_e": 0.1, "moment_added_to_the_cell_muB": 0.0, "atoms": ["As 0.00 0.00 0.00", "P -0.41 2.25 0.05", "P -1.95 -1.08 0.57", "Ga 2.22 -0.12 1.32", "Ga 0.02 -0.05 -2.93", "P 3.20 -1.16 -0.56", "Ga 2.36 -0.20 -2.51", "Ga 1.78 2.98 -0.24", "Ga -3.17 -0.37 -1.42", "Ga -1.27 -3.44 0.85", "Ga -1.48 2.96 -1.91", "P 2.74 2.13 1.67", "Ga -1.50 2.95 2.01", "P -1.94 -1.17 -3.26", "Ga -3.12 -0.31 2.46", "P 2.79 2.10 -2.18", "P 0.06 -4.10 -1.00"]}, "in_the_perfect_crystal": {"nearest_atoms": "4 P at 2.44–2.45 Å", "ang_off_its_site": 0.0, "host_atoms_that_moved_over_0.3_bonds": 0, "Lowdin_charge_e": 0.32, "moment_added_to_the_cell_muB": 1.0, "guest's_Hirshfeld_moment_muB": 0.1, "charge_correction_eV": 0.07, "atoms": ["As 0.00 0.00 0.00", "P 0.00 2.44 0.00", "P 1.15 -0.81 2.00", "P 1.15 -0.81 -2.00", "P -2.31 -0.81 0.00", "Ga -0.02 0.02 -3.89", "Ga -0.02 0.02 3.89", "Ga 1.11 -3.19 1.93", "Ga 1.11 -3.19 -1.93", "Ga -1.13 3.16 -1.96", "Ga -1.13 3.16 1.96", "Ga -2.23 -3.19 0.00", "Ga 2.27 3.16 0.00", "Ga -3.36 0.02 1.96", "Ga -3.36 0.02 -1.96", "Ga 3.38 0.02 1.93", "Ga 3.38 0.02 -1.93"]}}, "run_times": ["r²SCAN relaxation of the host alone in the dipole's cell, with a search for lower electronic states, in our DFT code (576 atoms): 45 s on one H100.", "a search of a defect's sites and shapes, with the learned potential PET-MAD, 2 runs (576 atoms): 115 to 328 s each on 16 vCPUs (AMD EPYC, Intel Xeon).", "r²SCAN relaxation of the defect in the dipole's cell, with a search for lower electronic states, in our DFT code, 26 runs (576 atoms): 51 to 184 s each on one H100.", "relaxations with a learned potential, and not DFT, 10 runs (576 atoms): 3 to 8 s each on one shared H100.", "r²SCAN relaxation of the host after the guest has left, in the dipole's cell, with a search for lower electronic states, in our DFT code, 3 runs (576 atoms): 48 to 53 s each on one H100.", "HSE06 single point of the defect in the dipole's cell, with a search for lower electronic states, in our DFT code, 3 runs (576 atoms): 110 to 122 s each on one H100.", "HSE06 single point of the host alone in the dipole's cell, with a search for lower electronic states, in our DFT code (576 atoms): 85 s on one H100.", "r²SCAN relaxation of carriers that the clean core traps, in the dipole's cell, with a search for lower electronic states, in our DFT code, 6 runs (576 atoms): 64 to 160 s each on one H100.", "HSE06 single point of carriers that the clean core traps, in the dipole's cell, with a search for lower electronic states, in our DFT code, 2 runs (576 atoms): 90 to 91 s each on one H100.", "dielectric-dependent r²SCAN hybrid single point of the defect in the dipole's cell, with a search for lower electronic states, in our DFT code (576 atoms): 141 s on one H100.", "dielectric-dependent r²SCAN hybrid single point of the host alone in the dipole's cell, with a search for lower electronic states, in our DFT code (576 atoms): 116 s on one H100.", "r²SCAN relaxation of the host alone in the perfect supercell, with a search for lower electronic states, in our DFT code (576 atoms): 35 s on one H200.", "r²SCAN relaxation of the defect in the perfect supercell, with a search for lower electronic states, in our DFT code, 13 runs (576 atoms): 47 to 135 s each on one H100.", "HSE06 single point of the defect in the perfect supercell, with a search for lower electronic states, in our DFT code, 5 runs (576 atoms): 107 to 122 s each on one H100.", "HSE06 single point of the host alone in the perfect supercell, with a search for lower electronic states, in our DFT code (576 atoms): 79 s on one H200.", "dielectric-dependent r²SCAN hybrid single point of the defect in the perfect supercell, with a search for lower electronic states, in our DFT code (576 atoms): 141 s on one H100.", "dielectric-dependent r²SCAN hybrid single point of the host alone in the perfect supercell, with a search for lower electronic states, in our DFT code (576 atoms): 112 s on one H200."]}